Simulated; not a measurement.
{"formula": "TlFe3(SO4)2(OH)6", "space_group": "R-3m", "property": "refractive index and optical absorption", "method": {"name": "r²SCAN+U by independent particles, moved to HSE06's gap, without excitons, local fields, phonons or spin–orbit coupling", "program": "dft", "known_error": "We have no test on magnets, and in our tests on 54 other crystals with direct gaps over 1.2 eV, it missed the refractive index measured below the gap by 3% on average."}, "notes": ["In a magnet one shift for all transitions is crude, and those within an ion's own shell, which colour many such crystals, are missing. Its magnetic order, with its orbitals, has less symmetry than the given structure, and so adds to any difference between polarisations. Domains, or warmth, would average that part out. If p, d or f levels of Tl form a band edge, spin–orbit coupling mixes them, which can brighten a weak or forbidden transition, though not one that parity forbids, and can shrink the spread between polarisations.", "The onsets share the error of HSE06's gap. In our tests on 44 magnetic insulators of 3d metals, HSE06 missed the measured gap, mostly an edge of absorption, by 0.7 eV on average, and was usually too wide.", "Coordinates of k are in the reciprocal axes of the conventional cell.", "The remaining notes are on the crystal's structure and ground state.", "In our tests on oxides, the gap in r²SCAN with a U missed measured ones by 0.5 eV on average, and was about as often too wide as too narrow.", "r²SCAN+U can choose the wrong magnetic order, or give one to a crystal that really has none."], "caution": "Some of these results are doubtful; see the notes after them.", "structure": {"cell": {"a": 7.365, "c": 17.638}, "sites": [["Tl", "3a", 0, 0, 0], ["Fe", "9d", 0.5, 0, 0.5], ["H", "18h", 0.1382, 0.8618, 0.5557], ["S", "6c", 0, 0, 0.3053], ["O", "6c", 0, 0, 0.3882], ["O", "18h", 0.1097, 0.8903, 0.7235], ["O", "18h", 0.1281, 0.8719, 0.1373]], "relaxed_in": "r²SCAN+U (U = 2.5 eV on Fe)", "starting_structure": "a measured one from the Crystallography Open Database"}, "values": {"refractive_index_at_long_wavelengths": 1.84, "electronic_permittivity": 3.4, "refractive_index_at_589_nm": 1.91, "refractive_index_at_589_nm_by_polarisation": {"across c": 1.92, "along c": 1.89}, "birefringence_at_long_wavelengths": 0.025, "birefringence_at_589_nm": 0.033, "abbe_number": 14, "onset_of_direct_absorption_at_1_per_μm_eV": 2.91, "onset_above_band_gap_eV": 0.18, "onset_of_direct_absorption_at_10_per_μm_eV": 3.89, "direct_absorption_at_589_nm_per_μm": 0, "efficiency_of_an_ideal_solar_cell_0.5_μm_thick_by_direct_absorption_percent": 5.9}, "ground_state": {"method": "r²SCAN+U", "program": "dft", "energy_above_hull_meV_per_atom": 0, "magnetic_order": "ferrimagnetic", "kind_of_order_is_decided_in_this_method": false}, "notes_on_the_results": {"notes": ["Every transition is moved up by 0.74 eV, which makes the least direct gap 2.75 eV, as in HSE06. The band gap in HSE06 is 2.73 eV, and without phonons nothing is absorbed between the two.", "The transition across r²SCAN+U's least direct gap, at the zone-boundary point k = (0, 0.5, 1), is weak: its Kane energy 2|p|²/m is 0.17 eV, as a mean over polarisations (0.25 across c and 0.01 along c). That is summed over the 2 transitions within about 0.03 eV of the lowest. No transition at that point up to 3.0 eV higher has a mean Kane energy of 1 eV.", "Some polarisation reaches 1 per μm at 2.78 eV, and at 3.11 eV all of them do, a spread of 0.33 eV. By axis, it is first reached at 2.84 eV across c and 3.01 eV along c.", "Up to 10 eV, the mean ε₂, smoothed, has 7 peaks, of which the lowest in energy and the most prominent are 0.78 at 3.4 eV, 2.4 at 5.4 eV, 2.7 at 6.9 eV and 3.0 at 7.8 eV.", "Sunlight (AM1.5G) offers 3.7 mA/cm² above the band gap of 2.73 eV, of which a film 500 nm thick on a mirror, with no reflection at its front, absorbs 2.6. With only the radiative loss of a perfect absorber with that gap, a film's efficiency would be 5.9%.", "The order of its spins splits polarisations that the given structure makes alike, so the spread of the onsets is unsure, and the birefringence may owe something to that order.", "The remaining notes are on the crystal's structure and ground state.", "The crystal's relaxation began in space group R32 with 26 atoms in the primitive cell, and ended within 0.03 Å of the higher symmetry of space group R-3m.", "The magnetic order is undecided, since the lowest states are too close to rank with confidence.", "The gap depends on the order: in r²SCAN+U and on the same k-points, another state, with opposed spins and no net moment, has a gap that is 0.17 eV wider.", "A non-collinear magnetic order, of which none was calculated, is likely to be lower.", "In its magnetic order, a distortion shifts atoms by up to 0.01 Å, which is averaged out in the structure that is given."]}, "run_times": {"this_property": ["HSE06 single point with band energies (26 atoms, 3×3×3 k-mesh, bands at 6 k-points, spin-polarised): 62 s on 16 vCPUs (AMD EPYC).", "r²SCAN+U single point with independent-particle optics, 2 runs (26 atoms, 6×6×6 k-mesh, spin-polarised): 64 s (1 k-point for the optics, 50 empty bands) and 16 min (81 empty bands) on 16 vCPUs (AMD EPYC).", "Together these used 4.9 vCPU-hours."]}}